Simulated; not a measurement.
{"material": "amorphous Fe₅₅B₂₅Co₂₀", "nominal_atomic_percent": {"B": 25.0, "Co": 20.0, "Fe": 55.0}, "how_its_cells_were_made": "The learned potential PET-OMat-S 1.0 cooled 4 melts of about 100 atoms (starting temperature 2600 to 2900 K) at 72 to 79 K/ps, with its pressure corrected to DFT's, to 45% of their starting temperature, and then to 300 K in a few ps. VASP, in r²SCAN at one k-point, with collinear spin from a ferromagnetic start, then relaxed each glass's atoms and volume at 0 K. So fast a quench leaves more disorder than a real glass has, and the composition may really crystallise or unmix.", "cell": "Number 4 of 4. One cell's values scatter about the glass's.", "atoms_in_the_cell": {"B": 26, "Co": 20, "Fe": 56}, "structure": {"method": "A learned potential's quench, relaxed in r²SCAN by VASP.", "cubic_cell_side_angstrom": 10.062, "positions_angstrom": {"B": [[4.73, 8.43, 2.14], [7.97, 5.08, 8.17], [4.66, 5.06, 5.3], [8.49, 5.24, 4.95], [0.43, 7.1, 2.31], [9.01, 7.93, 2.89], [1.33, 2.72, 0.07], [6.63, 7.56, 6.64], [3.5, 2.31, 6.76], [5.72, 8.3, 3.71], [9.5, 0.04, 0.04], [3.9, 6.1, 6.41], [6.35, 1.31, 4.96], [1.14, 2.86, 2.97], [6.65, 3.89, 0.57], [1.43, 3.43, 4.58], [6.61, 1.01, 9.1], [2.22, 0.39, 3.32], [1.28, 7.4, 8.77], [7.11, 0.33, 1.57], [4.64, 1.17, 4.39], [4.0, 5.62, 9.02], [1.63, 9.07, 8.16], [9.49, 2.16, 2.47], [3.28, 5.43, 2.69], [1.07, 4.33, 7.55]], "Co": [[3.64, 3.94, 3.9], [6.11, 5.31, 9.27], [3.43, 9.83, 8.96], [4.99, 6.92, 7.86], [3.1, 9.59, 1.64], [0.59, 5.14, 5.73], [4.54, 3.62, 9.83], [2.35, 0.68, 7.08], [6.66, 1.17, 7.01], [3.27, 8.27, 6.81], [0.99, 8.92, 3.02], [6.57, 9.41, 5.16], [4.89, 6.61, 3.03], [3.98, 5.87, 0.86], [7.56, 9.41, 9.87], [8.89, 4.0, 6.75], [6.79, 5.85, 1.55], [5.15, 7.24, 5.38], [7.06, 8.43, 2.21], [0.15, 0.01, 6.79]], "Fe": [[0.69, 2.47, 6.42], [6.56, 5.32, 6.56], [5.72, 9.16, 8.05], [8.58, 1.3, 5.71], [0.76, 7.64, 6.63], [5.08, 2.9, 5.75], [3.18, 7.62, 9.55], [6.97, 3.15, 8.58], [3.69, 1.71, 2.58], [2.32, 2.74, 8.28], [0.8, 6.19, 0.54], [7.5, 7.16, 4.38], [9.83, 3.32, 8.87], [0.93, 0.91, 9.06], [2.7, 6.66, 4.76], [5.58, 0.18, 2.9], [0.09, 3.8, 1.36], [5.76, 2.61, 3.43], [4.45, 0.27, 6.26], [8.87, 5.72, 2.67], [2.35, 6.03, 7.62], [2.72, 4.17, 6.02], [9.11, 9.12, 4.72], [7.74, 3.55, 2.32], [9.1, 9.88, 1.99], [9.94, 5.88, 8.37], [9.63, 8.57, 8.69], [5.92, 2.01, 0.91], [4.77, 1.71, 8.34], [2.55, 3.72, 1.59], [7.47, 7.13, 8.61], [8.62, 6.65, 6.53], [6.34, 5.0, 4.04], [8.37, 1.93, 0.56], [0.37, 1.18, 4.11], [8.77, 7.42, 0.76], [2.73, 1.71, 4.88], [3.79, 9.06, 4.07], [7.82, 1.26, 3.35], [1.15, 8.79, 0.46], [1.11, 1.2, 1.55], [8.67, 1.1, 8.29], [4.47, 4.3, 7.55], [0.1, 6.98, 4.43], [1.28, 5.16, 3.16], [9.44, 3.57, 4.09], [7.36, 3.22, 5.18], [1.74, 9.39, 5.23], [3.2, 1.74, 0.25], [5.7, 7.54, 0.28], [8.04, 9.04, 6.99], [2.15, 4.64, 9.5], [8.44, 4.9, 0.13], [5.21, 9.88, 0.48], [5.07, 4.22, 2.0], [2.59, 7.32, 2.2]]}}, "density": {"method": "The volume that VASP's r²SCAN gave after the learned potential's quench.", "known_error": "Against 31 measured amorphous metals it was 3% high on average, and its root-mean-square error in a change was 9%.", "g_per_cm3": 7.48}}